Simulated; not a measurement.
{"formula": "BiFe2InO6", "space_group": "R3", "property": "dielectric response", "method": {"name": "r²SCAN+U (U = 2.5 eV on Fe) finite displacements for the vibrations and the Born charges, by forces and Berry phases, and HSE06 perturbation theory for the electronic permittivity, at 0 K, in its magnetic order", "program": "dft", "known_error": "In our tests of this method on magnetic insulators in which HSE06 gave a value, most of them with a U, the electronic permittivity was typically 5% from the measured one (12 crystals, whose mean errors reached 10%), and the static one typically 7% (15, many measured at room temperature, whose mean errors reached 21%)."}, "notes": ["Perturbation theory here doesn't take r²SCAN with spin, so the electronic permittivity is HSE06's, on the same structure.", "r²SCAN can greatly overstate the polar distortion of a salt of Pb or Bi, and the frequencies and the static permittivity may then be well off.", "The indices and the reflectance, at normal incidence, hold well below the gap and above the vibrations, and the polarisability is by Clausius and Mossotti's relation. A single permittivity is a mean over directions, and the single index and the reflectance follow from the mean electronic permittivity. The principal indices are listed lowest first, and the birefringence is their spread.", "Tensors have x along a and y in the plane of a and b, and a Born tensor is that of the atom at its site's listed position, with a row for each direction of the field. An element's sites are numbered in the structure's order.", "The listed frequencies are harmonic, at Γ and transverse, with each degenerate set given once. Stability away from Γ wasn't calculated.", "The static permittivity is for a cell that keeps its shape, so it leaves out any part from a piezoelectric strain.", "The values leave out spin–orbit coupling.", "The remaining notes are on the crystal's structure and ground state.", "In our tests on oxides, the gap in r²SCAN with a U missed measured ones by 0.5 eV on average, and was about as often too wide as too narrow.", "r²SCAN+U can choose the wrong magnetic order, or give one to a crystal that really has none."], "structure": {"cell": {"a": 5.43, "c": 13.953}, "sites": [["Bi", "3a", 0, 0, 0], ["Fe", "3a", 0, 0, 0.2253], ["Fe", "3a", 0, 0, 0.7244], ["In", "3a", 0, 0, 0.5081], ["O", "9b", 0.0527, 0.7023, 0.7912], ["O", "9b", 0.0933, 0.3506, 0.2917]], "relaxed_in": "r²SCAN+U (U = 2.5 eV on Fe)", "starting_structure": "a calculated one from the Alexandria database"}, "values": {"static_permittivity": 27.4, "electronic_permittivity": 5.89, "ionic_permittivity": 21.5, "refractive_index": 2.43, "principal_refractive_indices": [2.337, 2.471, 2.471], "birefringence": 0.135, "reflectance_below_the_gap": 0.173, "electronic_polarisability_Å3_per_formula_unit": 17.6, "static_permittivity_tensor": [[29.8, 0, 0], [0, 29.8, 0], [0, 0, 22.6]], "electronic_permittivity_tensor": [[6.11, 0, 0], [0, 6.11, 0], [0, 0, 5.46]], "born_charges_e": [{"site": "Bi", "mean": 4.79, "tensor": [[5.21, 0.03, 0], [-0.03, 5.21, 0], [0, 0, 3.94]]}, {"site": "Fe1", "mean": 3.88, "tensor": [[3.91, -0.17, 0], [0.17, 3.91, 0], [0, 0, 3.81]]}, {"site": "Fe2", "mean": 3.98, "tensor": [[4.21, -0.05, 0], [0.05, 4.21, 0], [0, 0, 3.54]]}, {"site": "In", "mean": 3.57, "tensor": [[3.58, 0.14, 0], [-0.14, 3.58, 0], [0, 0, 3.54]]}, {"site": "O1", "mean": -2.69, "tensor": [[-3.02, 0.38, 0.15], [0.3, -2.34, 0.53], [0.02, 0.64, -2.7]]}, {"site": "O2", "mean": -2.72, "tensor": [[-3.0, 0.02, 0.42], [0.07, -2.92, -0.76], [0.61, -0.6, -2.24]]}], "infrared_active_frequencies_cm-1": [118, 123, 182, 201, 240, 273, 273, 282, 286, 321, 336, 400, 403, 462, 463, 528, 534, 646], "permittivity_that_each_adds": [0.34, 4.21, 0.62, 0.86, 0.97, 0.67, 4.06, 6.87, 0.17, 0.0, 1.31, 0.36, 0.3, 0.49, 0.04, 0.16, 0.09, 0.02], "other_optical_frequencies_cm-1": [], "highest_polar_longitudinal_frequency_cm-1": 657}, "ground_state": {"method": "r²SCAN+U", "program": "dft", "energy_above_hull_meV_per_atom": 52, "magnetic_order": "ferrimagnetic"}, "notes_on_the_results": {"notes": ["Of the 21.5 that the ions add to the mean permittivity, 6.87 comes from the vibration at 282 cm⁻¹ (kinetic energy 54% O and 39% Fe), 4.21 from that at 123 cm⁻¹ (56% Bi, 24% In and 11% O) and 4.06 from that at 273 cm⁻¹ (66% O and 31% Fe). The lowest vibration that adds 0.1 or more is at 118 cm⁻¹ (50% Bi, 31% In and 15% Fe), and adds 0.34. The polar vibrations' mean frequency, weighted by what each adds and taken over inverse squares, is 201 cm⁻¹.", "The lowest optical vibration's kinetic energy is 50% Bi, 31% In and 15% Fe, and the highest one's 99% O.", "For comparison, the crystal was relaxed again and calculated wholly in PBEsol, with a U of 3.5 eV on Fe. Its volume there is 0.6% smaller. Its gap on the k-mesh is then 1.59 eV. That gives a mean electronic permittivity of 7.80 and a static one of 29.3, with the lowest vibration at 114 cm⁻¹. That relaxation, and any run in PBEsol with phonons or Berry phases, count in this record's times, but not in its values."]}, "run_times": {"this_property": ["r²SCAN+U finite-difference Γ-point phonons with their ground state (10 atoms, 5×5×5 k-mesh, spin-polarised): 1.9 min on 16 vCPUs (Intel Xeon).", "r²SCAN+U single point with Berry-phase polarisation (10 atoms, 6×6×6 k-mesh, spin-polarised): 35 s on 4 vCPUs (Intel Xeon).", "r²SCAN+U single point with Berry-phase polarisation, 20 runs (10 atoms, 6×6×6 k-mesh, spin-polarised): 7 to 25 s each on 16 vCPUs, summing to 5.4 min.", "HSE06 single point (10 atoms, 50 k-points, spin-polarised): 10 s on 16 vCPUs (AMD EPYC).", "HSE06 DFPT permittivity and Born charges with their ground state (10 atoms, 50 k-points, further k-points of its own for the field's response, spin-polarised): 84 s on 16 vCPUs (AMD EPYC).", "PBEsol+U single point, 2 runs (10 atoms, spin-polarised): 9 s (98 k-points) and 15 s (7×7×7 k-mesh) on 4 vCPUs (AMD EPYC).", "PBEsol+U relaxation (10 atoms, 98 k-points, spin-polarised, 6 steps): 18 s on 4 vCPUs (AMD EPYC).", "PBEsol+U single point with band energies (10 atoms, 7×7×7 k-mesh, bands at 91 k-points, spin-polarised): 21 s on 16 vCPUs (AMD EPYC).", "PBEsol+U single point with band energies (10 atoms, 7×7×7 k-mesh, bands at 34 k-points, spin-polarised): 25 s on 4 vCPUs (AMD EPYC).", "PBEsol+U DFPT Γ-point phonons, permittivity and Born charges with their ground state (10 atoms, 5×5×5 k-mesh, further k-points of its own for the field's response, spin-polarised): 23 s on 16 vCPUs (AMD EPYC).", "Together these used 2.7 vCPU-hours."]}}